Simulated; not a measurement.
{"formula": "PbZrO3", "space_group": "I4/mcm", "property": "dielectric response", "method": {"name": "r²SCAN perturbation theory, at 0 K", "program": "dft", "known_error": "In our tests of r²SCAN on salts of Pb or Bi, without spin–orbit coupling, no electronic permittivity under 10 was compared with a measurement."}, "notes": ["The indices and the reflectance, at normal incidence, hold well below the gap and above the vibrations, and the polarisability is by Clausius and Mossotti's relation. A single permittivity is a mean over directions, and the single index and the reflectance follow from the mean electronic permittivity. The principal indices are listed lowest first, and the birefringence is their spread.", "Tensors have x along a and y in the plane of a and b, and a Born tensor is that of the atom at its site's listed position, with a row for each direction of the field. An element's sites are numbered in the structure's order.", "The listed frequencies are harmonic, at Γ and transverse, with each degenerate set given once, and a negative one is imaginary. Stability away from Γ wasn't calculated.", "The remaining notes are on the crystal's structure and ground state.", "The gap in r²SCAN is typically 20 to 30% too narrow, by our tests.", "With spin–orbit coupling a gap in r²SCAN is usually too narrow, so it needn't be nearer the real one than the gap without."], "caution": "The crystal's structure or ground state is in some doubt; see the notes after the results.", "values": {"static_permittivity": null, "electronic_permittivity": 6.03, "ionic_permittivity": null, "refractive_index": 2.45, "principal_refractive_indices": [2.44, 2.44, 2.485], "birefringence": 0.046, "reflectance_below_the_gap": 0.177, "electronic_polarisability_Å3_per_formula_unit": 10.6, "static_permittivity_tensor": null, "electronic_permittivity_tensor": [[5.95, 0, 0], [0, 5.95, 0], [0, 0, 6.18]], "born_charges_e": [{"site": "Pb", "mean": 3.7, "tensor": [[3.41, 0, 0], [0, 3.41, 0], [0, 0, 4.3]]}, {"site": "Zr", "mean": 5.9, "tensor": [[5.89, -0.01, 0], [0.01, 5.89, 0], [0, 0, 5.93]]}, {"site": "O1", "mean": -3.24, "tensor": [[-2.46, 0, 0], [0, -2.46, 0], [0, 0, -4.78]]}, {"site": "O2", "mean": -3.18, "tensor": [[-3.41, 1.07, 0], [1.07, -3.41, 0], [0, 0, -2.72]]}], "infrared_active_frequencies_cm-1": [-102, -63, 169, 176, 207, 292, 481, 507], "permittivity_that_each_adds": null, "other_optical_frequencies_cm-1": [-98, 46, 67, 240, 248, 292, 311, 344, 542, 548, 790], "highest_polar_longitudinal_frequency_cm-1": 670}, "measured": ["Measured on PbZrO3 (Pbam): electronic permittivity 4.8.", "Measured on PbZrO3 (Pbam): refractive index 2.16 (at 589 nm, least principal value).", "Measured on PbZrO3 (Pbam): refractive index 2.18 (at 589 nm, middle principal value)."], "structure": {"cell": {"a": 5.807, "c": 8.388}, "sites": [["Pb", "4b", 0, 0.5, 0.25], ["Zr", "4c", 0, 0, 0], ["O", "4a", 0, 0, 0.25], ["O", "8h", 0.1956, 0.6956, 0]], "relaxed_in": "r²SCAN", "starting_structure": "a calculated one from the Open Quantum Materials Database"}, "ground_state": {"method": "r²SCAN", "program": "dft", "energy_above_hull_meV_per_atom": 56, "magnetic_order": "none"}, "notes_on_the_results": {"notes": ["The static permittivity is too unsure to count as a result. A vibration at Γ is imaginary, at 102i cm⁻¹, so in r²SCAN the crystal would distort, unless zero-point motion or heat holds it. The ions' response holds only at a minimum. Moving the atoms along the vibration at 102i cm⁻¹ would lower the space group to I4cm. From the electrons and the real vibrations alone, the static permittivity would be 27.4 in the plane of a and b and 27.7 along c, with a mean of 27.5. That leaves out a polar vibration that came out imaginary or at zero, so a real crystal's value may be far higher for a field along that vibration's dipole.", "The lowest optical vibration's kinetic energy is 65% O and 29% Pb, and the highest one's 100% O.", "By site, the lowest vibration's kinetic energy is 57% O2 and 29% Pb.", "The structure's symmetry forbids piezoelectricity.", "The remaining notes are on the crystal's structure and ground state.", "Another structure of this formula, a measured one (COD 2003071) in space group Pbam, lies 22 meV per atom below the crystal."]}, "run_times": {"this_property": ["r²SCAN DFPT Γ-point phonons, permittivity and Born charges with their ground state (10 atoms, 5×5×5 k-mesh, further k-points of its own for the field's response): 23 s on 16 vCPUs (AMD EPYC)."]}}